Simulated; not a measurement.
{"formula": "C8H5FeNO2", "space_group": "P2_12_12_1", "property": "relaxed structure and formation energy", "method": {"name": "r²SCAN+rVV10", "program": "dft", "known_error": "On molecular and organic crystals with hydrogen in our tests, none with a Hubbard U, it put 14 formation energies 0.1 eV per atom below their measured enthalpies, and made volumes 5% too small, on average. Its competing phases and elements may have used any of our builds. Put on one zero, their energies agreed within 0.13 meV per atom in nine of ten, but about one magnetic run in fifty ended in another state."}, "notes": ["The hull is built from a list of measured and predicted phases of these elements, in the same method. Most of those were relaxed by a learned potential and then loosely by DFT, which in a few left the potential's cell as it was.", "In our tests the cohesive energies of 22 transition metals missed by 0.4 eV per atom on average, and a compound carries its elements' errors in proportion.", "The formation energy leaves out zero-point energy, which matters with so much hydrogen.", "The cohesive energy is relative to free atoms, and not to free molecules.", "An organic compound can lie far above the hull and still keep, since its bonds change only over high barriers.", "The groups are judged by their atoms' distances, and leave out bonds to metals.", "A label such as H1 counts that element's sites, in the structure's order.", "The formation energy is relative to N₂ molecules, H₂ molecules, ferromagnetic bcc Fe, graphite and O₂ molecules.", "Our list of phases has no other structure of this formula, so none was compared.", "In a crystal of molecules, the gap in r²SCAN+rVV10 was typically 35 to 45% narrower than by G₀W₀ in our tests."], "structure": {"cell": {"a": 5.716, "b": 10.279, "c": 12.794}, "sites": [["N", "4a", 0.1978, 0.0483, 0.1727], ["H", "4a", 0.0275, 0.8949, 0.8394], ["H", "4a", 0.0271, 0.5542, 0.4928], ["H", "4a", 0.0373, 0.4835, 0.9178], ["H", "4a", 0.1366, 0.7449, 0.1818], ["H", "4a", 0.1681, 0.169, 0.4679], ["Fe", "4a", 0.0946, 0.4735, 0.1381], ["C", "4a", 0.007, 0.6326, 0.0434], ["C", "4a", 0.0859, 0.0177, 0.2448], ["C", "4a", 0.1004, 0.8502, 0.3984], ["C", "4a", 0.1191, 0.5347, 0.9819], ["C", "4a", 0.1237, 0.4002, 0.6102], ["C", "4a", 0.1538, 0.4862, 0.5231], ["C", "4a", 0.1682, 0.6731, 0.122], ["C", "4a", 0.2247, 0.6261, 0.7136], ["O", "4a", 0.0994, 0.6862, 0.764], ["O", "4a", 0.2298, 0.7707, 0.4228]], "relaxed_in": "r²SCAN+rVV10", "before_relaxation": {"source": "a measured one from the Crystallography Open Database", "space_group": "P2_12_12_1", "cell": {"a": 5.866, "b": 10.519, "c": 12.847}, "sites": [["N", "4a", 0.1978, 0.0279, 0.1777], ["H", "4a", 0.0028, 0.8917, 0.8469], ["H", "4a", 0.0466, 0.5292, 0.4898], ["H", "4a", 0.0505, 0.5111, 0.9178], ["H", "4a", 0.1399, 0.7327, 0.1825], ["H", "4a", 0.1427, 0.175, 0.4606], ["Fe", "4a", 0.095, 0.4771, 0.132], ["C", "4a", 0.0108, 0.6396, 0.0478], ["C", "4a", 0.0904, 0.0095, 0.2465], ["C", "4a", 0.0949, 0.8564, 0.4113], ["C", "4a", 0.1169, 0.5489, 0.9806], ["C", "4a", 0.1349, 0.3966, 0.6101], ["C", "4a", 0.1618, 0.4727, 0.52], ["C", "4a", 0.1664, 0.6716, 0.1262], ["C", "4a", 0.2255, 0.6291, 0.7019], ["O", "4a", 0.1069, 0.6936, 0.7469], ["O", "4a", 0.2182, 0.7791, 0.4387]]}}, "values": {"formation_energy_eV_per_atom": -0.137, "energy_above_hull_meV_per_atom": 319, "cohesive_energy_eV_per_atom": 5.36, "band_gap_eV": 3.52, "gap_is_direct": false, "least_direct_gap_eV": 3.53, "density_g_per_cm3": 1.79, "volume_Å3_per_atom": 11.05, "magnetic_order": "none", "covalent_groups_of_non_metals_per_formula_unit": {"CN": 1, "C5H5": 1, "CO": 2}, "dimensions_of_bonding": 0, "is_polar": false, "nearest_neighbours_Å": {"H–C": 1.08, "C–O": 1.14, "N–C": 1.17, "Fe–C": 1.75}, "neighbours": {"N": "1 C at 1.17 Å", "H1, H2, H3, H4 and H5": "1 C at 1.08 Å", "Fe": "8 C (2 at 1.75, 1 at 1.87 and 5 at 2.10 Å)", "C1, C4, C5, C6 and C7": "1 H at 1.08 Å, 2 C at 1.42 to 1.43 Å (C–C–C 108°) and 1 Fe at 2.10 Å", "C2": "1 N at 1.17 Å and 1 Fe at 1.87 Å (N–C–Fe 178°)", "C3 and C8": "1 O at 1.14 to 1.15 Å and 1 Fe at 1.75 Å (O–C–Fe 177 to 179°)", "O1 and O2": "1 C at 1.14 to 1.15 Å"}, "lowest_mixture_of_other_formulas": [{"formula": "C", "share_of_atoms": 0.461}, {"formula": "NH3·H2O", "space_group": "Pbca", "share_of_atoms": 0.275, "formation_energy_eV_per_atom": -0.675}, {"formula": "Fe3O4", "space_group": "Fd-3m", "share_of_atoms": 0.137, "formation_energy_eV_per_atom": -1.677, "structure_is_from": "the Materials Project"}, {"formula": "NH3", "space_group": "P2_13", "share_of_atoms": 0.078, "formation_energy_eV_per_atom": -0.365, "structure_is_from": "the Materials Project"}, {"formula": "CH4", "space_group": "I-43m", "share_of_atoms": 0.049, "formation_energy_eV_per_atom": -0.258, "structure_is_from": "the Materials Project"}], "energy_above_that_mixture_meV_per_atom": 319}, "measured": ["Measured at 110 K: a = 5.866 Å, b = 10.519 Å and c = 12.847 Å (Inorganic Chemistry, 2001; COD 4320666). The relaxed volume is 5.2% smaller. In the measured cell, the relaxed fractional coordinates put every atom but H within 0.24 Å of its measured place, and every H within 0.30 Å. A measured place of H is often rough, above all where it was found with X-rays, which hardly see H and put it too near the atom that it is bonded to. One C atom's nearest N in the measured crystal lies at 1.10 Å, and in the relaxed one those two lie 1.17 Å apart. Either the calculation or the measurement may be at fault, since published coordinates are often much less sure than the cell."], "notes_on_the_results": {"notes": ["DFT reaches this structure both by itself and after a learned potential has taken the relaxation's first steps. No distortion of lower symmetry was looked for, except any that an order of spins or orbitals brings, so the crystal may be unstable against one.", "Its volume ends 5% smaller than in the measured structure from which it began. The calculation leaves out thermal and zero-point expansion.", "The strongest bonds, judged by their lengths, form separate FeC₈O₂NH₅ groups, and the shortest contact between those is N–H at 2.28 Å. Between atoms other than H it is C–O at 3.01 Å.", "No moments survive from a start with parallel spins.", "The band gap is indirect, from a point near k = (0.34, 0, 0) to Γ. The least direct gap lies at Γ. Here k is in the reciprocal axes of the conventional cell."]}, "run_times": {"relaxation_and_ground_state": ["The learned potential PET-OMat, first guess at the structure, which DFT may not use (68 atoms): 24 s on 4 vCPUs (Intel Xeon).", "r²SCAN+rVV10 single point, 2 runs (68 atoms, spin-polarised): 41 s (16 k-points) and 66 s (12 k-points) on 16 vCPUs (Intel Xeon).", "r²SCAN+rVV10 relaxation, 5 runs (68 atoms): from 23 s (8 k-points, 8 steps) to 70 s (8 k-points, 10 steps) on 16 vCPUs (Intel Xeon), summing to 3.9 min.", "r²SCAN+rVV10 single point with band energies, 2 runs (68 atoms, 16 k-points): 27 s (bands at 11 k-points) and 60 s (bands at 37 k-points) on 16 vCPUs (Intel Xeon).", "Together these used 1.9 vCPU-hours."]}}